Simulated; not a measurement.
{"formula": "Cu2GaAlS4", "space_group": "I-42m", "property": "relaxed structure and formation energy", "method": {"name": "r²SCAN", "program": "dft", "known_error": "On compounds other than oxides and halides in our tests, it missed measured formation enthalpies by 0.06 eV per atom and volumes by 1.6% on average. Its competing phases and elements may have used any of our builds. Put on one zero, their energies agreed within 0.13 meV per atom in nine of ten, but about one magnetic run in fifty ended in another state."}, "notes": ["A learned potential took the relaxation's first steps, and DFT finished it. No distortion of lower symmetry was looked for, except any that an order of spins or orbitals brings, so the crystal may be unstable against one.", "The hull is built from a list of measured and predicted phases of these elements, in the same method. Most of those were relaxed by a learned potential and then loosely by DFT, which in a few left the potential's cell as it was.", "In our tests the cohesive energies of 22 transition metals missed by 0.4 eV per atom on average, and a compound carries its elements' errors in proportion.", "r²SCAN puts Cu's and Ag's filled d levels too high, so such a compound's gap is typically 0.6 to 1.1 eV too narrow, and can close."], "structure": {"cell": {"a": 5.249, "c": 10.704}, "sites": [["Cu", "4d", 0, 0.5, 0.25], ["Ga", "2a", 0, 0, 0], ["Al", "2b", 0, 0, 0.5], ["S", "8i", 0.2478, 0.2478, 0.3749]], "relaxed_in": "r²SCAN", "before_relaxation": {"source": "a calculated one from the Alexandria database", "space_group": "I-42m", "cell": {"a": 5.295, "c": 10.778}, "sites": [["Cu", "4d", 0, 0.5, 0.25], ["Ga", "2a", 0, 0, 0], ["Al", "2b", 0, 0, 0.5], ["S", "8i", 0.2469, 0.2469, 0.3744]]}}, "values": {"formation_energy_eV_per_atom": -0.829, "energy_above_hull_meV_per_atom": 13, "cohesive_energy_eV_per_atom": 4.08, "band_gap_eV": 1.31, "gap_is_direct": true, "least_direct_gap_eV": 1.31, "density_g_per_cm3": 3.96, "volume_Å3_per_atom": 18.43, "magnetic_order": "none", "dimensions_of_bonding": 3, "is_polar": false, "nearest_neighbours_Å": {"Al–S": 2.28, "Cu–S": 2.29, "Ga–S": 2.3}, "neighbours": {"Cu": "4 S at 2.29 Å [CuS₄ tetrahedron]", "Ga": "4 S at 2.30 Å [GaS₄ tetrahedron]", "Al": "4 S at 2.28 Å [AlS₄ tetrahedron]", "S": "1 Al at 2.28 Å, 2 Cu at 2.29 Å and 1 Ga at 2.30 Å"}, "shortest_distances_of_other_pairs_Å": {"Cu–Cu": 3.71, "Ga–Al": 3.71, "Cu–Ga": 3.75, "Cu–Al": 3.75}, "lowest_mixture_of_other_formulas": [{"formula": "CuAlS2", "space_group": "I-42d", "share_of_atoms": 0.5, "formation_energy_eV_per_atom": -0.971, "structure_is_from": "the Materials Project"}, {"formula": "CuGaS2", "space_group": "I-42d", "share_of_atoms": 0.5, "formation_energy_eV_per_atom": -0.712, "structure_is_from": "the Materials Project"}], "energy_above_that_mixture_meV_per_atom": 13}, "notes_on_the_results": {"notes": ["Through its 4 S, Cu shares corners with 4 Cu (Cu–S–Cu 108°), 4 Ga and 4 Al. Through its 4 S, Ga shares corners with 8 Cu and 4 Al. Through its 4 S, Al shares corners with 8 Cu and 4 Ga.", "The formation energy is relative to fcc Cu, α-Ga, fcc Al and orthorhombic S₈.", "Another structure of this formula, one from the Materials Project in space group I-4, lies 11 meV per atom below the crystal. That structure has a formation energy of −0.840 eV per atom and 18.5 Å³ per atom, and is listed with 8 atoms in its primitive cell. On its own mesh of k-points, that structure's gap is 1.7 eV in r²SCAN.", "No moments survive from a start with parallel spins.", "The band gap is direct, at Γ."]}, "run_times": {"relaxation_and_ground_state": ["The learned potential PET-MAD, first guess at the structure, which DFT may not use (8 atoms): 15 s on 4 vCPUs (AMD EPYC).", "r²SCAN single point, 2 runs (8 atoms): 7 s (245 k-points) and 11 s (75 k-points, spin-polarised) on 4 vCPUs (AMD EPYC).", "r²SCAN relaxation (8 atoms, 75 k-points, 5 steps): 8 s on 4 vCPUs (AMD EPYC).", "r²SCAN single point with band energies, 2 runs (8 atoms, 75 k-points): 6 s (bands at 3 k-points) and 9 s (bands at 61 k-points) on 4 vCPUs (AMD EPYC).", "Together these used 3.7 vCPU-minutes."]}}